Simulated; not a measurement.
{"formula": "RbNa2TiF6", "space_group": "Pnnm", "property": "effective masses", "method": {"name": "r²SCAN+U without spin–orbit coupling or phonons, as the bare bands' conductivity masses, averaged over each edge's carriers at 300 K", "program": "The DFT code and BoltzTraP2 26.3.1"}, "notes": ["A carrier's mass is the harmonic mean over directions.", "The distance to the next band is the least at one k-point, among the states within 0.1 eV of the edge.", "A density-of-states mass is that of one band with both spins which would hold as many carriers.", "The moments are held in their order, which a real crystal may have lost at 300 K. Another order, even of nearly the same energy, can halve or double a heavy mass.", "Values are capped at 50 mₑ. A heavier mass is only rough, and the interpolation's noise can make it far too light.", "These masses can depend strongly on the U, and with the same U two codes differed by a quarter in one of our tests. Real carriers in such a crystal may hop as small polarons, which are left out.", "The remaining notes are on the crystal's structure and ground state.", "In our tests on five chlorides and bromides, the gap in r²SCAN with a U was up to 1.5 eV too narrow. We have tested no fluoride, whose gap may be several eV too narrow.", "r²SCAN+U can choose the wrong magnetic order, or give one to a crystal that really has none.", "A U can give moments to a compound with one d electron that really has none, as it does the metal SrVO₃, and VO₂, whose ions really pair."], "caution": "Some of these results are doubtful; see the notes after them.", "values": {"electron_mass_mₑ": "over 50", "electron_masses_by_direction_mₑ": {"along a": 31, "along b": "over 50", "along c": "over 50"}, "electron_density_of_states_mass_mₑ": 14, "effective_density_of_conduction_states_at_300_K_per_cm3": 1.3e+21, "conduction_bottom_at": "Γ", "distance_to_the_next_conduction_band_of_its_spin_eV": 0.0, "distance_to_the_conduction_bottom_of_the_other_spin_eV": 0.45, "hole_mass_mₑ": "over 50", "hole_masses_by_direction_mₑ": {"along a": 31, "along b": "over 50", "along c": "over 50"}, "hole_density_of_states_mass_mₑ": 24, "effective_density_of_valence_states_at_300_K_per_cm3": 3e+21, "valence_top_at": "Γ", "distance_to_the_next_valence_band_of_its_spin_eV": 0.0, "distance_to_the_valence_top_of_the_other_spin_eV": "over 3"}, "structure": {"cell": {"a": 5.823, "b": 6.282, "c": 8.311}, "sites": [["Rb", "2a", 0, 0, 0], ["Na", "4f", 0, 0.5, 0.2106], ["Ti", "2b", 0, 0, 0.5], ["F", "4g", 0.1944, 0.3645, 0], ["F", "8h", 0.1289, 0.1979, 0.3362]], "relaxed_in": "r²SCAN+U (U = 1.4 eV on Ti)", "starting_structure": "a calculated one from the Alexandria database"}, "ground_state": {"method": "r²SCAN+U", "program": "dft", "energy_above_hull_meV_per_atom": 56, "magnetic_order": "ferromagnetic", "kind_of_order_is_decided_in_this_method": false}, "notes_on_the_results": {"notes": ["Electrons, whose edge lies at Γ: 31.0 mₑ along a, 57 along b and 430 along c, with a harmonic mean of 58. Their density-of-states mass, that of one band with both spins which would hold as many carriers as all their valleys do, is 13.9 mₑ. At the edge's own wavevector, the next band of its spin lies 0.01 eV higher. Among the states within 0.1 eV of the edge, that vertical distance falls to zero. The other spin's edge lies about 0.45 eV higher.", "Holes, whose edge lies at Γ: 31.1 mₑ along a, 470 along b and 12000 along c, with a harmonic mean of 87. Their density-of-states mass, that of one band with both spins which would hold as many carriers as all their valleys do, is 24.0 mₑ. Two bands of one spin meet at the edge, to within 5 meV. The other spin's edge lies about 4.64 eV lower.", "The remaining notes are on the crystal's structure and ground state.", "The crystal's relaxation began in space group P2_1/c with 20 atoms in the primitive cell, and ended within 0.03 Å of the higher symmetry of space group Pnnm.", "The magnetic order is undecided, since the lowest states are too close to rank with confidence."], "on_the_method": {"known_error": "We have no test on magnets or on bands as narrow as its electrons' and holes', whose masses depend strongly on the functional and the U, and whose real carriers often hop as small polarons."}}, "run_times": {"this_property": ["r²SCAN+U single point with band energies, 4 runs (20 atoms, 140 k-points, spin-polarised): from 31 s (bands at 48 k-points) to 62 s (bands at 320 k-points) on 16 vCPUs, summing to 2.8 min.", "BoltzTraP2, band interpolation and Boltzmann transport (20 atoms, 7 bands, 77 irreducible k-points): 3 s on 4 vCPUs (AMD EPYC).", "Together these used 45 vCPU-minutes."]}}